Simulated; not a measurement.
{"formula": "NiSc7Cl12", "space_group": "R-3", "property": "effective masses", "method": {"name": "r²SCAN without spin–orbit coupling or phonons, as the bare bands' conductivity masses, averaged over each edge's carriers at 300 K", "program": "The DFT code and BoltzTraP2 26.3.1", "known_error": "We have no test on magnets or on bands as narrow as its holes', whose masses depend strongly on the functional, and whose real carriers often hop as small polarons."}, "notes": ["A carrier's mass is the harmonic mean over directions.", "The distance to the next band is the least at one k-point, among the states within 0.1 eV of the edge.", "A density-of-states mass is that of one band with both spins which would hold as many carriers.", "The moments are held in their order, which a real crystal may have lost at 300 K. Another order, even of nearly the same energy, can halve or double a heavy mass.", "Coordinates of k are in the reciprocal axes of the conventional cell.", "The remaining notes are on the crystal's structure and ground state.", "r²SCAN can choose the wrong magnetic order, or give one to a crystal that really has none."], "caution": "Some of these results are doubtful; see the notes after them.", "values": {"electron_mass_mₑ": 2.3, "electron_masses_by_direction_mₑ": {"in the ab plane": 3.4, "along c": 1.5}, "electron_density_of_states_mass_mₑ": 3.8, "effective_density_of_conduction_states_at_300_K_per_cm3": 1.9e+20, "conduction_bottom_at": "zone-boundary point k = (0.5, 0.5, 0)", "distance_to_the_next_conduction_band_of_its_spin_eV": 0.01, "distance_to_the_conduction_bottom_of_the_other_spin_eV": 0.02, "hole_mass_mₑ": 12, "hole_masses_by_direction_mₑ": {"in the ab plane": 12, "along c": 11}, "hole_density_of_states_mass_mₑ": 4.4, "effective_density_of_valence_states_at_300_K_per_cm3": 2.3e+20, "valence_top_at": "zone-boundary point k = (0, 1, 0.5)", "distance_to_the_next_valence_band_of_its_spin_eV": 0.37, "distance_to_the_valence_top_of_the_other_spin_eV": 0.44}, "structure": {"cell": {"a": 13.258, "c": 9.09}, "sites": [["Ni", "3a", 0, 0, 0], ["Sc", "3b", 0, 0, 0.5], ["Sc", "18f", 0.0439, 0.1662, 0.8481], ["Cl", "18f", 0.0233, 0.5844, 0.6584], ["Cl", "18f", 0.0487, 0.1763, 0.3357]], "relaxed_in": "r²SCAN", "starting_structure": "a calculated one from the Open Quantum Materials Database"}, "ground_state": {"method": "r²SCAN", "program": "dft", "energy_above_hull_meV_per_atom": 0, "magnetic_order": "ferromagnetic", "kind_of_order_is_decided_in_this_method": false}, "notes_on_the_results": {"notes": ["The gap of these bands, 0.25 eV, is well under HSE06's, 0.96, so their edges may be other states than the real ones, or have other shapes.", "The remaining notes are on the crystal's structure and ground state.", "The magnetic order is undecided, since the lowest states are too close to rank with confidence. The spins lie 8.2 Å or more apart and hardly couple, so they would be paramagnetic at all but the lowest temperatures.", "Without a U, the gap in r²SCAN of a compound with moments on an open d shell can be several times too narrow."]}, "run_times": {"this_property": ["r²SCAN single point with band energies, 5 runs (20 atoms, 128 k-points, spin-polarised): from 22 s (bands at 23 k-points) to 79 s (bands at 320 k-points) on 16 vCPUs (AMD EPYC), summing to 4.6 min.", "BoltzTraP2, band interpolation and Boltzmann transport (20 atoms, 13 bands, 445 irreducible k-points): 6 s on 4 vCPUs (AMD EPYC).", "Together these used 75 vCPU-minutes."]}}